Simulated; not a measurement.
{"series": "On CuCl₂(001), one Cu atom takes one H after another", "what_changes": "their number", "about": "These values are gathered from the members' own records, and the series may have further members that aren't given here. A pair of members is compared in the methods that have both. The methods disagree on it if two put it in opposite orders, each by more than any stated margin, and it's otherwise too close to tell if one is within that margin. Signs are counted likewise. A percentage is null where the mean size is within the margin. Agreement between methods doesn't show that they're right.", "quantities": [{"quantity": "the energy to take up the last ligand from its acid, in eV", "methods_and_checks": ["A model of a step in thermal atomic layer etching. Materials and reagents are varied systematically, so this pair needn't be a known or workable etch. Each value is the energy of its equation's right side less the left, so a large positive one is a very unfavourable step. What isn't in square brackets is a gas. Each gas is the one written molecule, though some would condense or form dimers, as those of Al and Ga do strongly. Plane-wave PAW DFT, with no zero-point terms. Learned potentials proposed the structures, r²SCAN+rVV10 converged them, and any other method is a single point on those. RPBE has no dispersion term, so can put a state that dispersion binds, as it does a large adsorbed molecule, far too high. This sort missed our check against the temperatures at which chlorosilanes and TiCl₄ begin to etch fluoride powders, which tests only an order. Over 17 cases, the energy of an atom's whole removal from one flat face in r²SCAN+rVV10 put 28 of 38 like pairs (74%) in the measured order, where the mark was 75% and chance gives 50%. Those cases rest on seven slabs, and no other ligand or sort of surface was tested. With two or more ligands on the atom, one search alone can miss a far lower form. "], "members": [{"member": "1", "note": "[surface] + H₂ → [Cu with 1 H] + HCl. By a learned potential, the surface with 1 H on its Cu atom and 1 Cl fewer is metastable by about 0.8 eV. RPBE and rev-vdW-DF2 are less sure here.", "r²SCAN+rVV10": 1.05, "HSE06-D3(BJ)": 1.25, "rev-vdW-DF2": 0.53, "RPBE": 0.09}, {"member": "2", "note": "[Cu with 1 H] + H₂ → [Cu with 2 H] + HCl. On the surface the Cu ion changes its valence. By a learned potential, the surface with 2 H on its Cu atom and 2 Cl fewer is metastable by about 1.1 eV. HSE06-D3(BJ), RPBE and rev-vdW-DF2 are less sure here. Its own record lists a doubt.", "r²SCAN+rVV10": 0.31, "HSE06-D3(BJ)": 0.33, "rev-vdW-DF2": 0.23, "RPBE": -0.3}], "agreement": {"margin": 0.03, "all methods but RPBE": {"on_each_member's_sign": {"agree": 2, "disagree": 0}, "on_each_pair's_order": {"agree": 1, "disagree": 0}}, "all methods": {"on_each_member's_sign": {"agree": 1, "disagree": 1}, "on_each_pair's_order": {"agree": 1, "disagree": 0}}, "HSE06-D3(BJ) against r²SCAN+rVV10": {"on_each_member's_sign": {"agree": 2, "disagree": 0}, "on_each_pair's_order": {"agree": 1, "disagree": 0}, "mean_difference": 0.11, "mean_absolute_difference_as_percent_of_the_mean_size": 16.2, "mean_absolute_difference_in_changes_between_members_as_percent_of_their_mean_size": 24.3}, "rev-vdW-DF2 against r²SCAN+rVV10": {"on_each_member's_sign": {"agree": 2, "disagree": 0}, "on_each_pair's_order": {"agree": 1, "disagree": 0}, "mean_difference": -0.3, "mean_absolute_difference_as_percent_of_the_mean_size": 44.1, "mean_absolute_difference_in_changes_between_members_as_percent_of_their_mean_size": 59.5}, "RPBE against r²SCAN+rVV10": {"on_each_member's_sign": {"agree": 1, "disagree": 1}, "on_each_pair's_order": {"agree": 1, "disagree": 0}, "mean_difference": -0.785, "mean_absolute_difference_as_percent_of_the_mean_size": 115.4, "mean_absolute_difference_in_changes_between_members_as_percent_of_their_mean_size": 47.3}}}, {"quantity": "the energy for the atom to leave with its ligands, in eV", "methods_and_checks": ["A model of a step in thermal atomic layer etching. Materials and reagents are varied systematically, so this pair needn't be a known or workable etch. Each value is the energy of its equation's right side less the left, so a large positive one is a very unfavourable step. What isn't in square brackets is a gas. Each gas is the one written molecule, though some would condense or form dimers, as those of Al and Ga do strongly. Plane-wave PAW DFT, with no zero-point terms. Learned potentials proposed the structures, r²SCAN+rVV10 converged them, and any other method is a single point on those. RPBE has no dispersion term, so can put a state that dispersion binds, as it does a large adsorbed molecule, far too high. This sort missed our check against the temperatures at which chlorosilanes and TiCl₄ begin to etch fluoride powders, which tests only an order. Over 17 cases, the energy of an atom's whole removal from one flat face in r²SCAN+rVV10 put 28 of 38 like pairs (74%) in the measured order, where the mark was 75% and chance gives 50%. Those cases rest on seven slabs, and no other ligand or sort of surface was tested. With two or more ligands on the atom, one search alone can miss a far lower form. "], "members": [{"member": "1", "note": "[Cu with 1 H] → [vacancy] + CuHCl. By a learned potential, the surface with 1 H on its Cu atom and 1 Cl fewer is metastable by about 0.8 eV. HSE06-D3(BJ), RPBE and rev-vdW-DF2 are less sure here.", "r²SCAN+rVV10": 3.78, "HSE06-D3(BJ)": 3.58, "rev-vdW-DF2": 3.48, "RPBE": 2.31}, {"member": "2", "note": "[Cu with 2 H] → [vacancy] + CuH₂. On the surface the Cu ion changes its valence. By a learned potential, the surface with 2 H on its Cu atom and 2 Cl fewer is metastable by about 1.1 eV. HSE06-D3(BJ), RPBE and rev-vdW-DF2 are less sure here. Its own record lists a doubt.", "r²SCAN+rVV10": 4.73, "HSE06-D3(BJ)": 4.44, "rev-vdW-DF2": 4.41, "RPBE": 3.71}], "agreement": {"margin": 0.03, "all methods but RPBE": {"on_each_member's_sign": {"agree": 2, "disagree": 0}, "on_each_pair's_order": {"agree": 1, "disagree": 0}}, "all methods": {"on_each_member's_sign": {"agree": 2, "disagree": 0}, "on_each_pair's_order": {"agree": 1, "disagree": 0}}, "HSE06-D3(BJ) against r²SCAN+rVV10": {"on_each_member's_sign": {"agree": 2, "disagree": 0}, "on_each_pair's_order": {"agree": 1, "disagree": 0}, "mean_difference": -0.245, "mean_absolute_difference_as_percent_of_the_mean_size": 5.8, "mean_absolute_difference_in_changes_between_members_as_percent_of_their_mean_size": 9.5}, "rev-vdW-DF2 against r²SCAN+rVV10": {"on_each_member's_sign": {"agree": 2, "disagree": 0}, "on_each_pair's_order": {"agree": 1, "disagree": 0}, "mean_difference": -0.31, "mean_absolute_difference_as_percent_of_the_mean_size": 7.3, "mean_absolute_difference_in_changes_between_members_as_percent_of_their_mean_size": 2.1}, "RPBE against r²SCAN+rVV10": {"on_each_member's_sign": {"agree": 2, "disagree": 0}, "on_each_pair's_order": {"agree": 1, "disagree": 0}, "mean_difference": -1.25, "mean_absolute_difference_as_percent_of_the_mean_size": 29.3, "mean_absolute_difference_in_changes_between_members_as_percent_of_their_mean_size": 47.4}}}, {"quantity": "the energy of the whole removal from this site, in eV", "methods_and_checks": ["A model of a step in thermal atomic layer etching. Materials and reagents are varied systematically, so this pair needn't be a known or workable etch. Each value is the energy of its equation's right side less the left, so a large positive one is a very unfavourable step. What isn't in square brackets is a gas. Each gas is the one written molecule, though some would condense or form dimers, as those of Al and Ga do strongly. Plane-wave PAW DFT, with no zero-point terms. Learned potentials proposed the structures, r²SCAN+rVV10 converged them, and any other method is a single point on those. RPBE has no dispersion term, so can put a state that dispersion binds, as it does a large adsorbed molecule, far too high. This sort missed our check against the temperatures at which chlorosilanes and TiCl₄ begin to etch fluoride powders, which tests only an order. Over 17 cases, the energy of an atom's whole removal from one flat face in r²SCAN+rVV10 put 28 of 38 like pairs (74%) in the measured order, where the mark was 75% and chance gives 50%. Those cases rest on seven slabs, and no other ligand or sort of surface was tested. With two or more ligands on the atom, one search alone can miss a far lower form. "], "members": [{"member": "1", "note": "[surface] + H₂ → [vacancy] + CuHCl + HCl. HSE06-D3(BJ), RPBE and rev-vdW-DF2 are less sure here.", "r²SCAN+rVV10": 4.83, "HSE06-D3(BJ)": 4.82, "rev-vdW-DF2": 4.01, "RPBE": 2.4}, {"member": "2", "note": "[surface] + 2 H₂ → [vacancy] + CuH₂ + 2 HCl. HSE06-D3(BJ), RPBE and rev-vdW-DF2 are less sure here. Its own record lists a doubt.", "r²SCAN+rVV10": 6.1, "HSE06-D3(BJ)": 6.01, "rev-vdW-DF2": 5.16, "RPBE": 3.5}], "agreement": {"margin": 0.03, "all methods but RPBE": {"on_each_member's_sign": {"agree": 2, "disagree": 0}, "on_each_pair's_order": {"agree": 1, "disagree": 0}}, "all methods": {"on_each_member's_sign": {"agree": 2, "disagree": 0}, "on_each_pair's_order": {"agree": 1, "disagree": 0}}, "HSE06-D3(BJ) against r²SCAN+rVV10": {"on_each_member's_sign": {"agree": 2, "disagree": 0}, "on_each_pair's_order": {"agree": 1, "disagree": 0}, "mean_difference": -0.05, "mean_absolute_difference_as_percent_of_the_mean_size": 0.9, "mean_absolute_difference_in_changes_between_members_as_percent_of_their_mean_size": 6.3}, "rev-vdW-DF2 against r²SCAN+rVV10": {"on_each_member's_sign": {"agree": 2, "disagree": 0}, "on_each_pair's_order": {"agree": 1, "disagree": 0}, "mean_difference": -0.88, "mean_absolute_difference_as_percent_of_the_mean_size": 16.1, "mean_absolute_difference_in_changes_between_members_as_percent_of_their_mean_size": 9.4}, "RPBE against r²SCAN+rVV10": {"on_each_member's_sign": {"agree": 2, "disagree": 0}, "on_each_pair's_order": {"agree": 1, "disagree": 0}, "mean_difference": -2.51, "mean_absolute_difference_as_percent_of_the_mean_size": 46.0, "mean_absolute_difference_in_changes_between_members_as_percent_of_their_mean_size": 13.4}}}, {"quantity": "the energy of the whole removal from the bulk crystal, in eV", "methods_and_checks": ["A model of a step in thermal atomic layer etching. Materials and reagents are varied systematically, so this pair needn't be a known or workable etch. Each value is the energy of its equation's right side less the left, so a large positive one is a very unfavourable step. What isn't in square brackets is a gas. Each gas is the one written molecule, though some would condense or form dimers, as those of Al and Ga do strongly. Plane-wave PAW DFT, with no zero-point terms. Learned potentials proposed the structures, r²SCAN+rVV10 converged them, and any other method is a single point on those. RPBE has no dispersion term, so can put a state that dispersion binds, as it does a large adsorbed molecule, far too high. This sort missed our check against the temperatures at which chlorosilanes and TiCl₄ begin to etch fluoride powders, which tests only an order. Over 17 cases, the energy of an atom's whole removal from one flat face in r²SCAN+rVV10 put 28 of 38 like pairs (74%) in the measured order, where the mark was 75% and chance gives 50%. Those cases rest on seven slabs, and no other ligand or sort of surface was tested. With two or more ligands on the atom, one search alone can miss a far lower form. "], "members": [{"member": "1", "note": "[Cu's share of the crystal] + H₂ → CuHCl + HCl.", "r²SCAN+rVV10": 3.28, "HSE06-D3(BJ)": 3.22, "rev-vdW-DF2": 2.78, "RPBE": 1.67}, {"member": "2", "note": "[Cu's share of the crystal] + 2 H₂ → CuH₂ + 2 HCl. Its own record lists a doubt.", "r²SCAN+rVV10": 4.55, "HSE06-D3(BJ)": 4.41, "rev-vdW-DF2": 3.94, "RPBE": 2.78}], "agreement": {"margin": 0.03, "all methods but RPBE": {"on_each_member's_sign": {"agree": 2, "disagree": 0}, "on_each_pair's_order": {"agree": 1, "disagree": 0}}, "all methods": {"on_each_member's_sign": {"agree": 2, "disagree": 0}, "on_each_pair's_order": {"agree": 1, "disagree": 0}}, "HSE06-D3(BJ) against r²SCAN+rVV10": {"on_each_member's_sign": {"agree": 2, "disagree": 0}, "on_each_pair's_order": {"agree": 1, "disagree": 0}, "mean_difference": -0.1, "mean_absolute_difference_as_percent_of_the_mean_size": 2.6, "mean_absolute_difference_in_changes_between_members_as_percent_of_their_mean_size": 6.3}, "rev-vdW-DF2 against r²SCAN+rVV10": {"on_each_member's_sign": {"agree": 2, "disagree": 0}, "on_each_pair's_order": {"agree": 1, "disagree": 0}, "mean_difference": -0.555, "mean_absolute_difference_as_percent_of_the_mean_size": 14.2, "mean_absolute_difference_in_changes_between_members_as_percent_of_their_mean_size": 8.7}, "RPBE against r²SCAN+rVV10": {"on_each_member's_sign": {"agree": 2, "disagree": 0}, "on_each_pair's_order": {"agree": 1, "disagree": 0}, "mean_difference": -1.69, "mean_absolute_difference_as_percent_of_the_mean_size": 43.2, "mean_absolute_difference_in_changes_between_members_as_percent_of_their_mean_size": 12.6}}}]}